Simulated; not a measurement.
{"series": "Capture at the (0/-1) level of Si_Ge in germanium, alone and with a neighbouring defect", "what_changes": "the neighbour", "about": "These values are gathered from the members' own records, and the series may have further members that aren't given here. A pair of members is compared in the methods that have both. The methods disagree on it if two put it in opposite orders, each by more than any stated margin, and it's otherwise too close to tell if one is within that margin. Signs are counted likewise. A percentage is null where the mean size is within the margin. Agreement between methods doesn't show that they're right.", "quantities": [{"quantity": "the level above the valence band, in eV", "methods_and_checks": ["DFT, in supercells of 120 to 224 sites, with the screened hybrid HSE06, r²SCAN with 1/ε∞ of exact exchange (DD-r²SCAN), the middle-range hybrid HISS and plain r²SCAN. Each has its own band edges and its own curves, along the line between the two charges' minima. A small v is a vacancy. HSE06's levels passed their lab check, missing 55 measured ones, mostly in Si, Ge and GaN, by 0.13 eV on average (10% of the gap), while HISS's and r²SCAN's failed it. HSE06's differences within a host missed by 0.14 eV, nearly their own mean size, its only three in oxides were about 0.4 eV too shallow, and no gate oxide or silicon nitride was checked."], "members": [{"member": "Si_Ge–v_Ge", "note": "Its own record has further notes.", "DD-r²SCAN": 0.2, "HISS": 0.27}, {"member": "N_Ge–Si_Ge", "note": "Its own record has further notes.", "HSE06": 0.3, "DD-r²SCAN": 0.28, "HISS": 0.53, "r²SCAN": 0.13}]}, {"quantity": "the mean of the two charges' relaxation energies, in eV", "methods_and_checks": ["DFT, in supercells of 120 to 224 sites, with the screened hybrid HSE06, r²SCAN with 1/ε∞ of exact exchange (DD-r²SCAN), the middle-range hybrid HISS and plain r²SCAN. Each has its own band edges and its own curves, along the line between the two charges' minima. A small v is a vacancy. These missed their lab check: 20 in HSE06, mostly in GaN, were too large by 0.17 eV on average (53% of their mean), as an offset and not a factor, though changes within a host were good to 28%."], "members": [{"member": "Si_Ge–v_Ge", "note": "Its own record has further notes."}, {"member": "N_Ge–Si_Ge", "note": "Its own record has further notes. r²SCAN's rests on an extended curve.", "HSE06": 0.31, "DD-r²SCAN": 0.28, "HISS": 0.35, "r²SCAN": 0.23}]}, {"quantity": "the classical barrier to capturing an electron, in eV, where the level is in the gap and the curves give one under 2.5", "methods_and_checks": ["DFT, in supercells of 120 to 224 sites, with the screened hybrid HSE06, r²SCAN with 1/ε∞ of exact exchange (DD-r²SCAN), the middle-range hybrid HISS and plain r²SCAN. Each has its own band edges and its own curves, along the line between the two charges' minima. A small v is a vacancy. These missed their lab check: half of 16 in HSE06 were 0.12 to 2.3 eV where the measured activation energy is under 0.09, so a high one doesn't show that the real capture is slow."], "members": [{"member": "Si_Ge–v_Ge", "note": "Its own record has further notes. HSE06's is not found, as too few points count. DD-r²SCAN's and HISS's rest on an extended curve."}, {"member": "N_Ge–Si_Ge", "note": "Its own record has further notes. HSE06's, DD-r²SCAN's, HISS's and r²SCAN's rest on an extended curve.", "HSE06": 0.05}]}, {"quantity": "the classical barrier to capturing a hole, in eV, where the level is in the gap and the curves give one under 2.5", "methods_and_checks": ["DFT, in supercells of 120 to 224 sites, with the screened hybrid HSE06, r²SCAN with 1/ε∞ of exact exchange (DD-r²SCAN), the middle-range hybrid HISS and plain r²SCAN. Each has its own band edges and its own curves, along the line between the two charges' minima. A small v is a vacancy. These missed their lab check: half of 16 in HSE06 were 0.12 to 2.3 eV where the measured activation energy is under 0.09, so a high one doesn't show that the real capture is slow."], "members": [{"member": "Si_Ge–v_Ge", "note": "Its own record has further notes. HSE06's, DD-r²SCAN's and HISS's rest on an extended curve.", "HISS": 0.07}, {"member": "N_Ge–Si_Ge", "note": "Its own record has further notes. HSE06's, DD-r²SCAN's and HISS's rest on an extended curve.", "HSE06": 0.0, "DD-r²SCAN": 0.0}]}]}